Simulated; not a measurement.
{"formula": "Pd7AgGa2", "space_group": "I4/mmm", "property": "electric field gradients and quadrupole couplings", "method": {"name": "r²SCAN", "program": "our DFT code", "known_error": "In our tests on 74 crystals, 83 quadrupole couplings of various elements lay typically 10% from the measured ones, and within 25% four times in five, though small ones can be far off."}, "notes": ["The gradients are for atoms at rest. Vzz is the tensor's principal value of largest size. A coupling is the size of eQVzz/h, for the isotope's tabulated quadrupole moment Q (Stone, IAEA, INDC(NDS)-0833, 2021). A site's number counts its element's sites in the structure's order."], "caution": "Some of these results are doubtful; see the notes after them.", "structure": {"cell": {"a": 4.068, "c": 19.34}, "sites": [["Pd", "2a", 0, 0, 0], ["Pd", "4d", 0, 0.5, 0.25], ["Pd", "8g", 0, 0.5, 0.1001], ["Ag", "2b", 0, 0, 0.5], ["Ga", "4e", 0, 0, 0.1738]], "relaxed_in": "r²SCAN", "starting_structure": "a calculated one from the Alexandria database"}, "values": {"sites": {"Pd1": {"Vzz_1e21_V_per_m2": -1.8, "asymmetry": 0.0, "isotope": "105Pd", "quadrupole_coupling_size_MHz": 28.7, "highest_NQR_line_MHz": 8.6}, "Pd2": {"Vzz_1e21_V_per_m2": null}, "Pd3": {"Vzz_1e21_V_per_m2": -1.41, "asymmetry": 0.9, "isotope": "105Pd", "quadrupole_coupling_size_MHz": 22.5, "highest_NQR_line_MHz": 6.04}, "Ag": {"Vzz_1e21_V_per_m2": 0.57, "asymmetry": 0.0}, "Ga": {"Vzz_1e21_V_per_m2": -0.15, "asymmetry": 0.0, "Vzz_axis": "along c", "isotope": "69Ga", "quadrupole_coupling_size_MHz": 0.618, "highest_NQR_line_MHz": 0.309}}}, "ground_state": {"method": "r²SCAN", "program": "our DFT code", "energy_above_hull_meV_per_atom": 82, "magnetic_order": "none"}, "notes_on_the_results": {"notes": ["In 10²¹ V/m², Vzz comes out as +0.17 (asymmetry 0.00) at Pd2. That isn't given as a value, since it changes much with the k-points.", "At Ga, a coarser mesh of k-points changes the gradient by 16%.", "By Löwdin's projections, Ga's p orbital along the axis of Vzz holds 0.72 electrons, and the two across it 0.69 each on average. These counts move charge from anions to cations, so they compare only between sites with like neighbours, and to about 0.03 electron. In our tests an imbalance of under 0.2 electron followed the gradient poorly.", "The gradient at Pd1 and Pd3 is what is left of large parts that cancel. In our repeats of gradients over 0.3 × 10²¹ V/m² that passed our other checks, our DFT code's and VASP's sizes differed by over a quarter at 3 of 36 sites of Pd and 12 of 55 of Pt.", "At Pd1, Pd3 and Ag, a coarser mesh of k-points may change the gradient by up to a quarter, or by 0.04 × 10²¹ V/m² where it is small.", "Where the asymmetry is near 1, Vzz's sign and axis say little."]}, "run_times": {"this_property": ["Our DFT code, r²SCAN single point with electric field gradients (10 atoms, 2,352 k-points): 10 s on 16 vCPUs (AMD EPYC).", "Our DFT code, r²SCAN single point with electric field gradients (10 atoms, 1,152 k-points): 54 s on 4 vCPUs (Intel Xeon).", "Our DFT code, r²SCAN single point (10 atoms, 576 k-points): 47 s on 4 vCPUs (Intel Xeon).", "Together these used 9.4 vCPU-minutes."]}}